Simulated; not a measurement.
{"formula": "Fr2KBiF6", "space_group": "Fm-3m", "property": "refractive index and optical absorption", "method": {"name": "r²SCAN with spin–orbit coupling, by independent particles, with the shift that would give HSE06's gap without the coupling, and without excitons, local fields or phonons", "program": "dft", "known_error": "In our tests it missed 15 measured gaps of compounds of Tl, Pb or Bi by 0.4 eV on average, mostly too low, and eight refractive indices were 4% too high."}, "notes": ["Each transition is smeared by 0.1 eV, which limits how well an onset is placed.", "The remaining notes are on the crystal's structure and ground state.", "Nearly all the compounds of Fr from which the hull is built are copies of like elements' compounds, so a missing competing phase is likelier than usual.", "Without spin–orbit coupling, the gap in r²SCAN of a compound of Pb, Bi or Po can be far wider than the real one, as it is in PbTe and Bi₂Te₃.", "With spin–orbit coupling a gap in r²SCAN is usually too narrow, so it needn't be nearer the real one than the gap without."], "values": {"refractive_index_at_long_wavelengths": 1.61, "electronic_permittivity": 2.58, "refractive_index_at_589_nm": 1.63, "abbe_number": 41, "onset_of_direct_absorption_at_1_per_μm_eV": 5.44, "onset_above_band_gap_eV": 0.11, "onset_of_direct_absorption_at_10_per_μm_eV": 5.44, "direct_absorption_at_589_nm_per_μm": 0, "efficiency_of_an_ideal_solar_cell_0.5_μm_thick_by_direct_absorption_percent": 0.0}, "structure": {"cell": {"a": 9.65}, "sites": [["Fr", "8c", 0.25, 0.25, 0.25], ["K", "4a", 0, 0, 0], ["Bi", "4b", 0.5, 0.5, 0.5], ["F", "24e", 0.2657, 0, 0]], "relaxed_in": "r²SCAN", "starting_structure": "a guess, made by putting other elements into another crystal's structure, with its cell estimated from like compounds, by learned potentials and a fit to DFT's volumes"}, "ground_state": {"method": "r²SCAN", "program": "dft", "energy_above_hull_meV_per_atom": 0, "magnetic_order": "none"}, "notes_on_the_results": {"notes": ["Every transition is moved up by 0.86 eV, which without the coupling would make the least direct gap 6.43 eV, as in HSE06. The coupling narrows r²SCAN's least direct gap by 0.99 eV, to 4.59 eV, which the shift makes 5.44 eV. It narrows r²SCAN's band gap by 0.89 eV, and the same change turns the 6.23 eV in HSE06 into 5.34 eV.", "Up to 12 eV, the mean ε₂, smoothed by 0.1 eV, has peaks of 2.9 at 5.6 eV, 1.8 at 7.5 eV, 2.4 at 8.0 eV and 2.1 at 9.8 eV.", "Without the coupling, by the same functional and shift, absorption would reach 1 per μm at 6.43 eV, which is 0.20 eV above its band gap of 6.23 eV; the index at 589 nm would be 1.61; the Abbe number would be 49.9; a film's efficiency would be 0.0%."]}, "run_times": {"this_property": ["r²SCAN single point (10 atoms, 4×4×4 k-mesh): 9 s on 4 vCPUs (Intel Xeon).", "HSE06 single point with band energies (10 atoms, 3×3×3 k-mesh, bands at 5 k-points): 16 s on 16 vCPUs (Intel Xeon).", "r²SCAN+SOC single point with band energies (10 atoms, 4×4×4 k-mesh, with a search for the band edges over many further k-points): 75 s on 16 vCPUs (Intel Xeon).", "r²SCAN+SOC single point with independent-particle optics (10 atoms, 4×4×4 k-mesh, 24×24×24 k-mesh for the optics, 92 empty bands): 45 min on 16 vCPUs (Intel Xeon).", "r²SCAN single point with independent-particle optics (10 atoms, 4×4×4 k-mesh, 24×24×24 k-mesh for the optics, 46 empty bands): 85 s on 16 vCPUs (AMD EPYC).", "r²SCAN single point with independent-particle optics (10 atoms, 4×4×4 k-mesh, 46 empty bands, k·p interpolation between the k-points): 82 s on 4 vCPUs (Intel Xeon).", "Together these used 13 vCPU-hours."]}}